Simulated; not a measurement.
{"formula": "UGe3", "space_group": "Pm-3m", "property": "phonon-limited electrical resistivity", "method": {"name": "An attempt at harmonic phonons and their coupling to the electrons by linear response in r²SCAN, without spin–orbit coupling, and then at the Boltzmann equation, whose result our own script scales to the converged plasma energy", "program": "dft", "known_error": "In our tests it gave 0.35 to 1.6 times the measured resistivities of 37 compounds, and typically 0.85 times, but no crystal in those tests has f electrons among its bands. None of those had U or a heavier element."}, "notes": ["r²SCAN treats the f electrons of U as ordinary band electrons, which is wrong where they are nearly localised. Their repulsion, which is left out, makes them heavier and scatters the carriers, so the real resistivity may be several times higher. Spin–orbit coupling is left out, which may matter with U.", "The remaining notes are on the crystal's structure and ground state.", "A partly filled 5f shell has several states in r²SCAN, and a calculation can end in one that is up to 0.1 eV per atom above the lowest, with another gap and another ranking of the magnetic orders. In our tests, r²SCAN's volumes for metals with moments on uranium ran from 4% too small to 7% too large.", "DFT can miss strong correlation in the 5f bands of uranium, so the real states at the Fermi level may be quite different.", "r²SCAN can give a metal moments that are too large, or that the real one lacks, and can choose the wrong order."], "caution": "Some of these results are doubtful; see the notes after them.", "values": {"resistivity_300K_microohm_cm": null}, "structure": {"cell": {"a": 4.234}, "sites": [["U", "1a", 0, 0, 0], ["Ge", "3c", 0, 0.5, 0.5]], "relaxed_in": "r²SCAN", "starting_structure": "a measured one from the Crystallography Open Database"}, "ground_state": {"method": "r²SCAN", "program": "dft", "energy_above_hull_meV_per_atom": 0, "magnetic_order": "antiferromagnetic"}, "notes_on_the_results": {"notes": ["No value is given. The ground state has moments, which a run in PBEsol didn't keep, and this calculation is of the crystal without them.", "The run's numbers follow all the same. They may be far off.", "The DFT code relaxed the crystal again in r²SCAN, where its volume is 3.6% smaller. Linear response gave its harmonic phonons and their coupling to the electrons, on a mesh that stands for a supercell 13 Å wide. The electrons' smearing of 0.4 eV, with which the phonons were calculated, can hide a weak charge-density wave. For the sums over the Fermi surface, the phonons and their coupling were interpolated onto a much denser mesh.", "By the Boltzmann equation, phonons give a perfect crystal 11.5 μΩ cm at 300 K.", "Carriers, in r²SCAN: a plasma energy of 5.31 eV, 0.81 states per eV per atom at the Fermi level, and a root mean square speed of 0.49 × 10⁶ m/s.", "Scattering: λ = 0.20, and λ_tr = 0.31 with each collision counted by how much it turns the current. Half of λ_tr comes from phonons under 16.7 meV. The lifetime, by Drude's formula, is 15.2 fs.", "In μΩ cm, the resistivity is 1207 λ_tr over the square of the plasma energy in eV, times 0.96 for how fully 300 K excites the phonons, and times 0.90 for the rest: the current favours the states that scatter least, and the bands change within kT of the Fermi level. With only the temperature and the phonons' excitation changed, as in Ziman's formula, it rises by 0.358% per K at 300 K, and falls to 1.87 μΩ cm at 77 K, where that formula errs high. Half of the resistivity at 77 K comes from phonons under 14.1 meV.", "The mean free path, weighted by the current, is 10.8 nm. A square wire 8 nm wide along an edge of the cubic cell would have 27.8 μΩ cm, if its walls scatter every electron diffusely. Wires in other directions may differ: in our two tests on cubic metals, they gave up to 7% more in NiAl, and about twice as much in ReO₃.", "By Drude's formula, the resistivity is scaled from the plasma energy on the Fermi surface's mesh to the converged one. The mean free path isn't scaled, and its change with the mesh isn't given. With an eighth of the points on the mesh for the Fermi surface, the resistivity comes out within 1%, and the wire's differs by under 1%. The full mesh's density of states is within 3% of the converged one. The phonons' own mesh wasn't refined. The phonons were calculated directly at none of the wavevectors that would double the primitive cell, so an instability there could be missed.", "The remaining notes are on the crystal's structure and ground state.", "The ground state's moments on uranium are the spins alone, without the orbital moments that spin–orbit coupling brings. The real moments on uranium, and their order, may be quite different, and in many such metals they vanish.", "In its magnetic order, a distortion strains the crystal by up to 0.3%, which is averaged out in the structure that is given."]}, "run_times": {"this_property": ["r²SCAN single point (4 atoms, 108 k-points): 4 s on 4 vCPUs (Intel Xeon).", "r²SCAN relaxation, 2 runs (4 atoms): 14 s (500 k-points, 5 steps) and 22 s (2,916 k-points, 2 steps) on 4 vCPUs (Intel Xeon).", "r²SCAN DFPT electron–phonon coupling with its ground state, Boltzmann resistivity and Eliashberg equations (4 atoms, 9×9×9 k-mesh, 3×3×3 q-mesh, 24×24×24 fine k- and q-mesh): 2.8 min on 16 vCPUs (AMD EPYC).", "Together these used 47 vCPU-minutes."]}}